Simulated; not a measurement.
{"fragment": "CHC(O)CHCO", "formula": "C4H2O2", "face": "Co(0001)", "about": "Part of a network of reactions for the thermal atomic layer deposition of Co on itself. The slab was cut from the crystal at rev-vdW-DF2's lattice (a = 2.478, c = 4.003 Å), and is 6.0 Å thick, with its lowest 50% of atoms held. It's a magnet in rev-vdW-DF2, with up to 1.7 μB on an atom, and the learned potentials that proposed its structures take no spin. In rev-vdW-DF2's tests of this slab with Cl, CO and an adatom, a finer k-mesh than the energies' moved an energy of adsorption by up to 0.02 eV (1.2%), a wider cell (where the site was the same) by 0.01 eV (0.7%), and more held layers by 0.02 eV (0.9%), where the percentages are of those energies' mean size. r²SCAN+rVV10 makes the clean slab a stronger magnet than rev-vdW-DF2 does (1.80 μB an atom against 1.67), and can stand apart on it: counted from CH₄ and H₂, it puts a C atom 0.67 eV higher, against at most 0.13 on the pure metals without spin.", "method": "Plane-wave PAW DFT. rev-vdW-DF2 made the structures and vibrations, from starts that learned potentials proposed, and r²SCAN+rVV10, optB88-vdW and RPBE are single points on those structures. optB88-vdW is close kin to rev-vdW-DF2, so their agreement shows little, and RPBE has no dispersion, so it binds large fragments too weakly. A star marks what is adsorbed. Each fragment is alone in its cell on a clean face, where a film that grows is crowded and rough. Energies are electronic, with no zero-point energy unless they say so. The slab is Co64, with its lowest 32 atoms held, in a cell of 0.85 nm² by 22.5 Å, with a dipole correction. Its k-mesh is 2×2 shifted for structures and 3×3 shifted for energies, which are extrapolated from a Gaussian smearing of 0.2 eV. Each energy had a search for lower electronic states. rev-vdW-DF2's also tested for a magnet, and the other methods have spin only where it found one. Free molecules and solids were relaxed in rev-vdW-DF2 too, in cells and meshes of their own, and each method has one cutoff for them and the slab. Atoms count as bonded within 1.22 times the sum of their covalent radii plus 0.1 Å, and hollows of different stacking aren't told apart. Wavenumbers are with the slab held still, so by the reduced mass the stretch of a bond to one of its atoms is too low, by up to about half where that atom is much the lighter.", "search": "The learned potential PET-MAD relaxed 112 starts, which were made by docking it at random sites. It then tried 96 changes to the lowest. Another learned potential relaxed 144 more starts. DFT relaxed 5 of the proposed structures.", "known_errors": ["Against 9 binding energies of H, O and small molecules on Ru, Rh and Ir, derived from measurements, the mean absolute error was 0.33 eV (29% of the mean size) in rev-vdW-DF2, 0.49 (43%) in r²SCAN+rVV10, 0.33 (29%) in optB88-vdW and 0.29 (25%) in RPBE. In rev-vdW-DF2, all of them were too strong. RPBE's error is mostly that of NH₃ and two alkanes, which it binds too weakly or not at all. In rev-vdW-DF2, 7 differences between them of over 0.2 eV (0.61 on average) were 25% off, and 100% had the right sign. So rev-vdW-DF2 missed our pass mark (0.2 eV and 25%, with differences under 50% off and 85% right in sign). Trends between faces are barely tested. No measured case had a halogen, a precursor or a large ligand, or was on Mo or a compound.", "A random 75 early fragments were searched again, about three times as hard and from another seed. In rev-vdW-DF2 that found a state over 0.1 eV lower (3% of a mean formation energy) in 6 of them, by at most 0.8 eV. The larger ones among them had had about 50 to 65 starts on PET-MAD, where later ones have 112."], "first_starts_that_became_something_else_on_PET-MAD": {"CHCCHCO* + O*": 5, "cyclo[C(O)CHC(O)CH]*": 2, "OCCHCHCO*": 2, "CHC(O)CCO* + H*": 1, "others": 1}, "formation_energy_eV": {"reaction": "4 CH4(g) + 2 H2O(g) → CHC(O)CHCO* + 9 H2(g)", "rev-vdW-DF2": 5.51, "r²SCAN+rVV10": 6.47, "optB88-vdW": 5.52, "RPBE": 7.83, "range": "2.32 eV, 37% of their mean size (0.96 eV without RPBE)", "signs": "agree"}, "in_rev-vdW-DF2": {"bonded": "C to 3 Co; C to 1 Co (×2); O to 2 Co; C to 2 Co; O to 1 Co", "bonds_to_the_slab_Å": {"C1–Co(s)": [1.97, 1.98, 2.13], "C3–Co(s)": [1.99], "O4–Co(s)": [2.02, 2.1], "C5–Co(s)": [2.27], "C7–Co(s)": [1.93, 2.1], "O8–Co(s)": [1.96]}, "own_bonds_Å": {"C1–H2": 1.12, "C1–C3": 1.46, "C3–O4": 1.36, "C3–C5": 1.47, "C5–H6": 1.1, "C5–C7": 1.43, "C7–O8": 1.3}, "bader_charge_e": -1.56, "bader_charges_e": {"C1": -0.44, "H2": 0.05, "C3": 0.49, "O4": -1.04, "C5": -0.1, "H6": 0.08, "C7": 0.42, "O8": -1.02}, "work_function_eV": {"clean": 5.21, "with_it": 5.14}, "d_band_centre_of_the_bonded_atoms_when_clean_eV": -1.39, "moment_of_the_cell_μB": {"clean": 106.89, "with_it": 104.67}, "largest_move_of_a_slab_atom_Å": 0.22, "wavenumbers_cm-1": "143 171 175 236 295 324 329 397 431 485 547 573 597 653 759 850 982 1076 1125 1198 1246 1351 2750 3030", "poses_and_their_eV_above_it_on_the_structures_mesh": [["C to 3 Co; C to 1 Co (×2); O to 2 Co; C to 2 Co; O to 1 Co", 0.0], ["C to 3 Co (×2); C to 1 Co (×2); O to 2 Co; O to 1 Co", 0.11], ["C to 3 Co; C to 1 Co (×2); O to 1 Co; C to 2 Co; O to 2 Co", 0.12], ["C to 3 Co (×2); C to 1 Co (×2); O to 1 Co", 0.16]], "structure_Å": "C1 0.00 0.00 1.41; H2 -0.84 0.44 2.01; C3 1.31 0.56 1.74; O4 2.40 -0.24 1.66; C5 1.58 1.96 2.10; H6 2.32 2.17 2.88; C7 0.80 3.03 1.57; O8 0.86 4.26 1.98; Co(s) 0.93 0.66 -0.21; Co(s) -0.26 -1.48 0.13; Co(s) -1.50 0.66 0.05; Co(s) 2.25 -1.53 0.10; Co(s) 3.49 0.59 0.07; Co(s) 2.21 2.73 0.06; Co(s) -0.29 2.79 0.00; Co(s) 0.97 4.95 0.15"}, "run_times": ["a search for a fragment's poses with the learned potential PET-MAD (72 atoms): 942 s on 16 vCPUs (Intel Xeon).", "relaxations with a learned potential, and not DFT (72 atoms): 23 s on one shared H100.", "rev-vdW-DF2 relaxation of a slab, 6 runs (64 to 72 atoms): 82 to 940 s each on 16 vCPUs (AMD EPYC, Intel Xeon).", "rev-vdW-DF2 single point on a slab, with a search for lower electronic states, 3 runs (64 to 72 atoms): 138 to 294 s each on 16 vCPUs (AMD EPYC, Intel Xeon).", "r²SCAN+rVV10 single point on a slab, with a search for lower electronic states, 2 runs (64 to 72 atoms): 241 to 252 s each on 16 vCPUs (AMD EPYC).", "optB88-vdW single point on a slab, with a search for lower electronic states, 2 runs (64 to 72 atoms): 277 to 556 s each on 16 vCPUs (Intel Xeon).", "RPBE single point on a slab, with a search for lower electronic states, 2 runs (64 to 72 atoms): 124 to 148 s each on 16 vCPUs (AMD EPYC).", "rev-vdW-DF2 force constants of an adsorbate by finite differences in the DFT code, 2 runs (72 atoms): 595 to 1,142 s each on 16 vCPUs (AMD EPYC, Intel Xeon)."]}